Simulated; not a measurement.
{"series": "on α-cristobalite SiO₂(101) with 4.9 single silanols per nm²: first Ta(NtBu)(NMe₂)₃ binds at O–H and loses NMe₂ as HNMe₂; and in this step HY replaces the grafted group's NMe₂ with Y, releasing HNMe₂", "what_changes": "the molecule HY", "about": "These values are gathered from the members' own records, and the series may have further members that aren't given here. A pair of members is compared in the methods that have both. The methods disagree on it if two put it in opposite orders, each by more than any stated margin, and it's otherwise too close to tell if one is within that margin. Signs are counted likewise. A percentage is null where the mean size is within the margin. Agreement between methods doesn't show that they're right.", "quantities": [{"quantity": "the adsorption energy, in eV", "methods_and_checks": ["Plane-wave PAW DFT on slabs in VASP 6.6.1, with no zero-point terms. A learned potential proposed the structures, r²SCAN+rVV10 converged them, and any other method is a single point on those. This sort of step missed our check against measurements. Against 4 measured apparent activation energies, of silanes with silica's OH and of water with Al–CH₃, with zero-point terms added, r²SCAN+rVV10 was off by 0.27 eV on average (31% of their mean size), and too low in 2. On the same structures the error was 0.26 eV (30%) in HSE06-D3(BJ), 0.28 eV (33%) in rev-vdW-DF2, 0.48 eV (56%) in RPBE. Of 5 differences over 0.3 eV between those cases, r²SCAN+rVV10 had the right sign in 3, and was off by 0.45 eV (55%) on average. One reference was measured in supercritical CO₂, and one is our slope through two measured rates. No barrier of a metal precursor, or on a nitride, was checked. As a rough test of energies, one molecule's ligand exchanges in r²SCAN+rVV10 released this share of a whole cycle's measured heat, which includes the film's condensation: 72% for Al₂O₃. These checks, and any counts of repeated searches, are from calculations in our DFT code, another code. On our DFT code's structures for 81 cases, VASP's barriers and energies differed from that code's by a mean 0.016 eV in r²SCAN+rVV10 (1.4% of their mean size), by 0.009 eV or less in HSE06-D3(BJ) and RPBE (under 1%), and by 0.031 eV in rev-vdW-DF2 (3%). In the 38 quickest of 64 cases that were repeated whole, r²SCAN+rVV10's values differed by a median 0.013 eV (1%). But three of those searches ended with another path or site, and had values up to fourfold, or 1.5 eV, apart. RPBE has no dispersion term, so can put a state that dispersion binds, as it does a large adsorbed molecule, far too high. The methods' agreement is therefore also counted without it."], "members": [{"member": "H₂O", "r²SCAN+rVV10": -0.68, "HSE06-D3(BJ)": -0.61, "rev-vdW-DF2": -0.61, "RPBE": -0.24}, {"member": "NH₃", "note": "Its own record lists a doubt.", "r²SCAN+rVV10": -0.75, "HSE06-D3(BJ)": -0.59, "rev-vdW-DF2": -0.65, "RPBE": 0.04}], "agreement": {"margin": 0.03, "all methods but RPBE": {"on_each_member's_sign": {"agree": 2, "disagree": 0}, "on_each_pair's_order": {"agree": 0, "disagree": 0, "too_close_to_tell": 1}}, "all methods": {"on_each_member's_sign": {"agree": 1, "disagree": 1}, "on_each_pair's_order": {"agree": 0, "disagree": 1}}, "HSE06-D3(BJ) against r²SCAN+rVV10": {"on_each_member's_sign": {"agree": 2, "disagree": 0}, "on_each_pair's_order": {"agree": 0, "disagree": 0, "too_close_to_tell": 1}, "mean_difference": 0.115, "mean_absolute_difference_as_percent_of_the_mean_size": 16.1, "mean_absolute_difference_in_changes_between_members_as_percent_of_their_mean_size": 128.6}, "rev-vdW-DF2 against r²SCAN+rVV10": {"on_each_member's_sign": {"agree": 2, "disagree": 0}, "on_each_pair's_order": {"agree": 1, "disagree": 0}, "mean_difference": 0.085, "mean_absolute_difference_as_percent_of_the_mean_size": 11.9, "mean_absolute_difference_in_changes_between_members_as_percent_of_their_mean_size": 42.9}, "RPBE against r²SCAN+rVV10": {"on_each_member's_sign": {"agree": 1, "disagree": 1}, "on_each_pair's_order": {"agree": 0, "disagree": 1}, "mean_difference": 0.615, "mean_absolute_difference_as_percent_of_the_mean_size": 86.0, "mean_absolute_difference_in_changes_between_members_as_percent_of_their_mean_size": 500.0}}}, {"quantity": "the reaction energy, in eV", "methods_and_checks": ["Plane-wave PAW DFT on slabs in VASP 6.6.1, with no zero-point terms. A learned potential proposed the structures, r²SCAN+rVV10 converged them, and any other method is a single point on those. This sort of step missed our check against measurements. Against 4 measured apparent activation energies, of silanes with silica's OH and of water with Al–CH₃, with zero-point terms added, r²SCAN+rVV10 was off by 0.27 eV on average (31% of their mean size), and too low in 2. On the same structures the error was 0.26 eV (30%) in HSE06-D3(BJ), 0.28 eV (33%) in rev-vdW-DF2, 0.48 eV (56%) in RPBE. Of 5 differences over 0.3 eV between those cases, r²SCAN+rVV10 had the right sign in 3, and was off by 0.45 eV (55%) on average. One reference was measured in supercritical CO₂, and one is our slope through two measured rates. No barrier of a metal precursor, or on a nitride, was checked. As a rough test of energies, one molecule's ligand exchanges in r²SCAN+rVV10 released this share of a whole cycle's measured heat, which includes the film's condensation: 72% for Al₂O₃. These checks, and any counts of repeated searches, are from calculations in our DFT code, another code. On our DFT code's structures for 81 cases, VASP's barriers and energies differed from that code's by a mean 0.016 eV in r²SCAN+rVV10 (1.4% of their mean size), by 0.009 eV or less in HSE06-D3(BJ) and RPBE (under 1%), and by 0.031 eV in rev-vdW-DF2 (3%). In the 38 quickest of 64 cases that were repeated whole, r²SCAN+rVV10's values differed by a median 0.013 eV (1%). But three of those searches ended with another path or site, and had values up to fourfold, or 1.5 eV, apart. RPBE has no dispersion term, so can put a state that dispersion binds, as it does a large adsorbed molecule, far too high. The methods' agreement is therefore also counted without it."], "members": [{"member": "H₂O", "note": "In RPBE another of its products lies lower.", "r²SCAN+rVV10": -0.46, "HSE06-D3(BJ)": -0.35, "rev-vdW-DF2": -0.4, "RPBE": -0.66}, {"member": "NH₃", "note": "Its own record lists a doubt.", "r²SCAN+rVV10": 0.11, "HSE06-D3(BJ)": 0.15, "rev-vdW-DF2": 0.13, "RPBE": -0.14}], "agreement": {"margin": 0.03, "all methods but RPBE": {"on_each_member's_sign": {"agree": 2, "disagree": 0}, "on_each_pair's_order": {"agree": 1, "disagree": 0}}, "all methods": {"on_each_member's_sign": {"agree": 1, "disagree": 1}, "on_each_pair's_order": {"agree": 1, "disagree": 0}}, "HSE06-D3(BJ) against r²SCAN+rVV10": {"on_each_member's_sign": {"agree": 2, "disagree": 0}, "on_each_pair's_order": {"agree": 1, "disagree": 0}, "mean_difference": 0.075, "mean_absolute_difference_as_percent_of_the_mean_size": 26.3, "mean_absolute_difference_in_changes_between_members_as_percent_of_their_mean_size": 12.3}, "rev-vdW-DF2 against r²SCAN+rVV10": {"on_each_member's_sign": {"agree": 2, "disagree": 0}, "on_each_pair's_order": {"agree": 1, "disagree": 0}, "mean_difference": 0.04, "mean_absolute_difference_as_percent_of_the_mean_size": 14.0, "mean_absolute_difference_in_changes_between_members_as_percent_of_their_mean_size": 7.0}, "RPBE against r²SCAN+rVV10": {"on_each_member's_sign": {"agree": 1, "disagree": 1}, "on_each_pair's_order": {"agree": 1, "disagree": 0}, "mean_difference": -0.225, "mean_absolute_difference_as_percent_of_the_mean_size": 78.9, "mean_absolute_difference_in_changes_between_members_as_percent_of_their_mean_size": 8.8}}}]}